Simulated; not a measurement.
{"formula": "La2RhCu3Ge4", "space_group": "P-4m2", "property": "Bader charges", "method": {"name": "r²SCAN, with Bader's analysis of the density", "program": "our DFT code", "known_error": "In our tests on over 100 crystals, our DFT code's and VASP's mean charges of an element differed by 0.01 e in the median, and by about 0.3 e at most, in perchlorates, where our DFT code's match a calculation with all the electrons."}, "notes": ["Sites are numbered by element in the order of the structure's list, and are given only where an element's atoms differ by 0.05 e or more.", "A Bader charge is not an oxidation state: in a salt it's usually smaller, and in an alloy it also counts how the atoms share the space.", "Our own script averages the atoms' charges, and gives any maximum of the density on a bond between two like atoms of a non-metal or metalloid to those atoms.", "Electrons between the atoms, as in an electride, count as an atom's unless the density has a maximum there."], "values": {"mean_charges_e": {"La": 1.55, "Rh": -0.77, "Cu": -0.26, "Ge": -0.39}, "charges_of_unlike_sites_e": {"Cu1": -0.13, "Cu2": -0.33}, "mean_basin_volumes_Å3": {"La": 21.3, "Rh": 19.8, "Cu": 14.8, "Ge": 19.0}}, "structure": {"cell": {"a": 4.272, "c": 10.007}, "sites": [["La", "2g", 0, 0.5, 0.251], ["Rh", "1a", 0, 0, 0], ["Cu", "1b", 0.5, 0.5, 0], ["Cu", "2g", 0, 0.5, 0.6261], ["Ge", "1c", 0.5, 0.5, 0.5], ["Ge", "1d", 0, 0, 0.5], ["Ge", "2g", 0, 0.5, 0.8723]], "relaxed_in": "r²SCAN", "starting_structure": "a calculated one from the Alexandria database"}, "ground_state": {"method": "r²SCAN", "program": "our DFT code", "energy_above_hull_meV_per_atom": 66, "magnetic_order": "none"}, "run_times": {"this_property": ["Our DFT code, r²SCAN single point with Bader charges (10 atoms, 486 k-points): 68 s on 4 vCPUs (AMD EPYC)."]}}